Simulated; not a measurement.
{"material": "P6₃/mmc Hf₂S(10-10) on Pnnm Ti₂Se(010)", "family": "joints between two conductors", "design": {"substrate": "Ti2Se", "film": "Hf2S", "fit": 1}, "method": "One abrupt interface between two stoichiometric slabs in vacuum, at 0 K, with the film strained to the substrate. Indices are on the axes of each space group's standard setting. Each crystal was relaxed beforehand in r²SCAN+rVV10 in VASP. The learned potential PET-MAD ranked its faces and endings, and with D3 chose the arrangement, and but for magnetic metals and some other magnets set the film's thinning and inner displacements and each slab's far face, which DFT holds as they are. r²SCAN+rVV10 in our DFT code (PAW, 480 eV, dipole correction) relaxed up to 6 Å on each side of the interface, and the same atoms of each slab alone, for up to three pairs of endings. The values are those of the pair with the highest work of separation less the cost of its two cuts, which is the potential's less what the bare slabs gain in DFT.", "check_against_measurements": {"summary": "The works were compared with published values for 30 pairs. The 6 pairs of solid elements, whose values rest on estimated surface energies, were 0.27 J/m² off (root mean square), but the 24 of a metal on a carbide, nitride or boride, mostly measured as liquid drops and then raised by 28% (the median by which the solid metals' calculated surface energies exceed their liquids' measured surface tensions), were 1.3 J/m² too high on average, and their differences hardly beat predicting none (1.15 against 1.26 J/m²). The work functions of 41 faces, nearly all of elements, were 0.31 eV off, and 0.11 eV too low on average. Works between other compounds, and the distance, are unchecked. About a fifth of the library was added after this comparison: most of its magnets, ordered alloys and semimetals, every crystal of over 24 atoms, and those with Pr, Nd or a noble gas.", "properties": {"work of separation": {"bar": "missed, with an error in a change of 1.18 J/m², against a bar of 0.45 and 1.44 for predicting no change", "least_change_taken_as_resolved": "1.45 J/m²"}, "contact potential": {"bar": "missed, with an error in a change of 0.41 eV, against a bar of 0.30 and 0.82 for predicting no change", "least_change_taken_as_resolved": "0.45 eV"}}}, "warnings": ["Only those faces of Ti₂Se that have small cells were tried, so it may have one of lower energy.", "Nothing tests how far the two crystals would react in time, or whether this interface could be grown. Other faces, endings or oxygen contents can give very different values."], "substrate": {"formula": "Ti2Se", "space_group": "Pnnm", "lattice_lengths_A": [11.706, 14.487, 3.431], "face": "(010)", "cells_in_the_ending": 1, "outer_planes_before_relaxing": "TiSe, Ti at 0.5 Å, Ti at 0.8 Å, TiSe at 1.3 Å", "on_the_relaxed_bare_face": "each element's outermost atom lies at a depth of 0.0 Å for Se and 0.2 Å for Ti", "bare_work_function_eV": 3.73}, "film": {"formula": "Hf2S", "space_group": "P6_3/mmc", "lattice_lengths_A": [3.366, 3.366, 11.71], "face": "(10-10)", "cells_in_the_ending": 1, "outer_planes_before_relaxing": "S, Hf₂ at 1.0 Å, Hf₂ at 1.9 Å, S₂ at 2.9 Å (the cut goes through a plane of S₂, and leaves it partly filled, with S)", "on_the_relaxed_bare_face": "each element's outermost atom lies at a depth of 0.0 Å for S and 1.1 Å for Hf", "note": "The lattice lengths are the unstrained crystal's, and the bare levels the strained film's.", "bare_work_function_eV": 4.22}, "fit": "1 cell of Hf₂S(10-10) on 1 of Ti₂Se(010), with [1-210] along [001], in 40.2 Å² and 60 atoms; the film is strained by +1.9% and +0.0% in the plane and −0.7% along its normal", "values": {"work_of_separation_J_per_m2": 3.01, "shortest_distance_across_A": 2.47, "contact_potential_eV": 0.48}, "standard_errors": {}, "definitions": {"work_of_separation_J_per_m2": "The energy to part the interface into two relaxed slabs, with the film still strained.", "shortest_distance_across_A": "The shortest distance between an atom of the substrate and one of the film.", "contact_potential_eV": "The film's work function less the substrate's, on the bare faces that join."}, "search": ["the learned potential PET-MAD, with D3's dispersion, relaxed 30 placings of 3 pairs of endings, and has a work of separation of 3.18 J/m² for this one", "Ti₂Se ends, before relaxing and in one cell of its face, in TiSe, Ti at 0.5 Å, Ti at 0.8 Å, TiSe at 1.3 Å", "Hf₂S ends, before relaxing and in one cell of its face, in S, Hf₂ at 1.0 Å, Hf₂ at 1.9 Å, S₂ at 2.9 Å (the cut goes through a plane of S₂, and leaves it partly filled, with S)"], "other_endings": ["in the same DFT with Ti₂Se ending in Se, Ti at 0.5 Å, Ti at 1.3 Å, Se at 2.1 Å, which ranks 0.33 J/m² behind: contact potential +0.53 eV and work of separation 2.64 J/m², with a bare work function of 3.68 eV for Ti₂Se and S–Ti nearest across (its joined cell's furthest atom, of Ti, moved 0.58 Å)", "in the same DFT with Ti₂Se ending in Se, Ti at 0.6 Å, Ti₂Se at 1.0 Å, Ti at 1.9 Å, which ranks 0.56 J/m² behind: contact potential +0.18 eV and work of separation 2.46 J/m², with a bare work function of 4.04 eV for Ti₂Se and S–Ti nearest across (its joined cell's furthest atom, of Hf, moved 0.62 Å)"], "bonding": "shortest distance across 2.47 Å (S–Ti, the film's atom first); contacts within 1.17 times their covalent radii and 0.7 Å of both atoms' shortest: S–Ti 7.5 per nm² at 2.47–2.73 Å, Hf–Se 7.5 per nm² at 2.69–2.79 Å, Hf–Ti 19.9 per nm² at 2.74–3.44 Å", "structure": {"cell_A": [[3.431, 0.0, 0.0], [0.0, 11.706, 0.0], [0.0, 0.0, 40.32]], "symbols": "Se Ti Se Ti Ti Ti Ti Ti Ti Se Ti Se Ti Se Ti Ti Se Ti Se Ti Se Ti Ti Ti Ti Ti Ti Se Ti Se Ti Se Ti Ti Se Ti S Hf Hf Hf Hf S S Hf Hf Hf Hf S S Hf Hf Hf Hf S S Hf Hf Hf Hf S", "substrate_atoms": 36, "positions_from_the_learned_potential_A": [[3.43, 9.59, 7.28], [3.43, 0.25, 8.2], [0.0, 2.91, 8.16], [1.71, 4.91, 8.36], [3.43, 7.25, 8.4], [1.72, 9.98, 9.19], [1.72, 1.71, 9.77], [0.0, 4.5, 10.49], [1.72, 6.84, 10.49], [0.0, 8.7, 10.71], [3.43, 11.37, 11.02], [0.0, 2.2, 11.63], [1.72, 9.48, 12.41], [1.71, 5.07, 12.4], [0.0, 6.93, 12.87], [1.72, 1.07, 13.21], [0.0, 10.91, 13.68], [0.0, 3.65, 13.69], [1.72, 8.04, 14.49], [1.72, 5.51, 15.08], [1.72, 2.87, 15.42], [0.0, 1.0, 15.55], [1.72, 10.36, 15.59], [0.0, 7.49, 16.44], [3.43, 4.2, 16.93], [1.72, 1.29, 17.62], [0.0, 10.59, 17.7], [1.72, 8.74, 18.01], [1.71, 6.15, 18.34], [1.72, 3.61, 18.76], [0.0, 8.07, 19.93], [0.0, 0.8, 19.44], [1.72, 10.63, 19.91], [0.0, 4.6, 20.39], [1.72, 6.34, 21.09], [1.72, 2.14, 20.78], [0.0, 4.33, 33.04], [1.72, 2.65, 32.01], [1.71, 6.01, 32.02], [0.0, 0.33, 31.06], [3.43, 8.32, 31.06], [1.71, 4.33, 30.08], [1.72, 10.18, 30.32], [3.43, 2.57, 29.16], [3.43, 6.09, 29.16], [1.71, 0.21, 28.26], [1.72, 8.45, 28.26], [3.43, 4.33, 27.25], [3.43, 10.18, 27.28], [1.71, 2.63, 26.21], [1.72, 6.07, 26.28], [3.43, 0.27, 25.43], [3.43, 8.42, 25.36], [1.71, 4.42, 24.25], [1.71, 10.17, 24.54], [3.43, 2.72, 23.22], [3.43, 6.12, 23.29], [1.71, 0.21, 22.76], [1.72, 8.58, 22.55], [3.43, 10.22, 21.64]], "relaxed_positions_A": [[3.43, 9.59, 7.28], [3.43, 0.25, 8.2], [0.0, 2.91, 8.16], [1.71, 4.91, 8.36], [3.43, 7.25, 8.4], [1.72, 9.98, 9.19], [1.72, 1.71, 9.77], [0.0, 4.5, 10.49], [1.72, 6.84, 10.49], [0.0, 8.7, 10.71], [3.43, 11.37, 11.02], [0.0, 2.2, 11.63], [1.72, 9.48, 12.41], [1.71, 5.07, 12.4], [0.0, 6.93, 12.87], [1.72, 1.07, 13.21], [0.0, 10.91, 13.68], [0.0, 3.65, 13.69], [1.72, 8.04, 14.49], [1.72, 5.51, 15.08], [1.72, 2.87, 15.42], [0.0, 1.0, 15.55], [1.72, 10.36, 15.59], [-0.0, 7.54, 16.45], [3.43, 4.18, 16.94], [1.72, 1.29, 17.64], [-0.0, 10.59, 17.72], [1.72, 8.74, 18.07], [1.72, 6.15, 18.34], [1.72, 3.61, 18.78], [-0.0, 8.07, 20.02], [0.0, 0.79, 19.49], [1.72, 10.61, 19.96], [-0.0, 4.61, 20.43], [1.72, 6.37, 21.11], [1.72, 2.14, 20.84], [0.0, 4.36, 33.1], [1.72, 2.68, 32.08], [1.71, 6.05, 32.08], [0.0, 0.36, 31.13], [3.43, 8.36, 31.13], [1.71, 4.37, 30.15], [1.72, 10.22, 30.39], [3.43, 2.61, 29.23], [3.43, 6.12, 29.22], [1.71, 0.24, 28.32], [1.72, 8.49, 28.33], [3.43, 4.36, 27.31], [3.43, 10.22, 27.35], [1.71, 2.66, 26.29], [1.71, 6.09, 26.33], [3.43, 0.3, 25.5], [3.43, 8.43, 25.46], [1.71, 4.43, 24.32], [1.71, 10.19, 24.61], [3.43, 2.72, 23.3], [3.43, 6.14, 23.31], [1.71, 0.22, 22.79], [1.71, 8.58, 22.64], [3.43, 10.23, 21.69]], "largest_force_eV_per_A": 0.078}, "run_times": ["structure search with the learned potential PET-MAD and D3 (60 atoms): 128 s on 16 vCPUs (Intel Xeon).", "r²SCAN+rVV10 relaxation of a slab in our DFT code, 7 runs (24 to 60 atoms): 59 to 581 s each on 16 vCPUs (AMD EPYC, Intel Xeon).", "r²SCAN+rVV10 single point of a slab in our DFT code, 7 runs (24 to 60 atoms): 39 to 234 s each on 16 vCPUs (AMD EPYC)."]}